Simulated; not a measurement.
{"formula": "Na2NbF6", "space_group": "P4_2/mnm", "property": "dielectric response", "method": {"name": "r²SCAN finite displacements for the vibrations and the Born charges, by forces and Berry phases, and HSE06 perturbation theory for the electronic permittivity, at 0 K, in its magnetic order", "program": "dft", "known_error": "In our tests of this method on magnetic insulators in which HSE06 gave a value, most of them with a U, the electronic permittivity was typically 5% from the measured one (12 crystals, whose mean errors reached 10%), and the static one typically 7% (15, many measured at room temperature, whose mean errors reached 21%), but no tested crystal had a moment on a 4d or 5d metal."}, "notes": ["Perturbation theory here doesn't take r²SCAN with spin, so the electronic permittivity is HSE06's, on the same structure.", "The indices and the reflectance, at normal incidence, hold well below the gap and above the vibrations, and the polarisability is by Clausius and Mossotti's relation. A single permittivity is a mean over directions, and the single index and the reflectance follow from the mean electronic permittivity. The principal indices are listed lowest first, and the birefringence is their spread.", "Tensors have x along a and y in the plane of a and b, and a Born tensor is that of the atom at its site's listed position, with a row for each direction of the field. An element's sites are numbered in the structure's order.", "The listed frequencies are harmonic, at Γ and transverse, with each degenerate set given once, and a negative one is imaginary. Stability away from Γ wasn't calculated.", "The remaining notes are on the crystal's structure and ground state.", "r²SCAN can choose the wrong magnetic order, or give one to a crystal that really has none."], "caution": "Some of these results are doubtful; see the notes after them.", "values": {"static_permittivity": null, "electronic_permittivity": 1.99, "ionic_permittivity": null, "refractive_index": 1.41, "principal_refractive_indices": [1.404, 1.404, 1.42], "birefringence": 0.016, "reflectance_below_the_gap": 0.029, "electronic_polarisability_Å3_per_formula_unit": 7.58, "static_permittivity_tensor": null, "electronic_permittivity_tensor": [[1.97, 0, 0], [0, 1.97, 0], [0, 0, 2.02]], "born_charges_e": [{"site": "Na", "mean": 1.12, "tensor": [[1.1, 0.04, 0], [0.04, 1.1, 0], [0, 0, 1.16]]}, {"site": "Nb", "mean": 4.13, "tensor": [[4.07, 0.43, 0], [0.43, 4.07, 0], [0, 0, 4.25]]}, {"site": "F1", "mean": -1.08, "tensor": [[-1.3, -0.68, 0], [-0.68, -1.3, 0], [0, 0, -0.64]]}, {"site": "F2", "mean": -1.05, "tensor": [[-0.92, -0.25, -0.45], [-0.25, -0.92, -0.45], [-0.39, -0.39, -1.33]]}], "infrared_active_frequencies_cm-1": [63, 130, 158, 194, 222, 224, 228, 271, 320, 491, 500, 531], "permittivity_that_each_adds": null, "other_optical_frequencies_cm-1": [-99, -56, 57, 71, 88, 98, 111, 114, 146, 159, 181, 207, 211, 220, 258, 262, 271, 312, 318, 483, 495, 502, 596, 599, 599], "highest_polar_longitudinal_frequency_cm-1": 617}, "structure": {"cell": {"a": 4.997, "c": 10.28}, "sites": [["Na", "4e", 0, 0, 0.3326], ["Nb", "2a", 0, 0, 0], ["F", "4f", 0.275, 0.275, 0], ["F", "8j", 0.3142, 0.3142, 0.3517]], "relaxed_in": "r²SCAN", "starting_structure": "a measured one from the Crystallography Open Database"}, "ground_state": {"method": "r²SCAN", "program": "dft", "energy_above_hull_meV_per_atom": 8, "magnetic_order": "ferromagnetic", "kind_of_order_is_decided_in_this_method": false}, "notes_on_the_results": {"notes": ["The static permittivity is too unsure to count as a result. A vibration at Γ is imaginary, at 99i cm⁻¹, so in r²SCAN the crystal would distort, unless zero-point motion or heat holds it. The ions' response holds only at a minimum. Moving the atoms along the vibration at 99i cm⁻¹ would lower the space group to Pnnm. As calculated, the static permittivity would be 6.05 in the plane of a and b and 4.47 along c, with a mean of 5.52.", "The lowest optical vibration's kinetic energy is 100% F, and the highest one's 65% F and 34% Nb.", "By site, the lowest vibration's kinetic energy is 83% F2 and 17% F1.", "Where the gap without exact exchange is narrow or closed, as it is here, HSE06's electronic permittivity can be far off.", "The structure's symmetry forbids piezoelectricity.", "For comparison, the crystal was relaxed again and calculated wholly in PBEsol, with a U of 3.5 eV on Nb. Its volume there is 2.6% larger. Its gap on the k-mesh is then 2.20 eV. That gives a mean electronic permittivity of 2.08 and a static one of 5.92, with the lowest vibration at 38 cm⁻¹. That relaxation, and any run in PBEsol with phonons or Berry phases, count in this record's times, but not in its values.", "The remaining notes are on the crystal's structure and ground state.", "The magnetic order is undecided, since the lowest states are too close to rank with confidence.", "Without a U, the gap in r²SCAN of a compound with moments on an open d shell can be several times too narrow."]}, "run_times": {"this_property": ["r²SCAN finite-difference Γ-point phonons with their ground state (18 atoms, 100 k-points, spin-polarised): 6.8 min on 16 vCPUs (Intel Xeon).", "r²SCAN single point with Berry-phase polarisation, 13 runs (18 atoms, 256 k-points, spin-polarised): 15 s to 1.9 min each on 16 vCPUs, summing to 10 min.", "HSE06 single point (18 atoms, 36 k-points, spin-polarised): 41 s on 16 vCPUs (Intel Xeon).", "HSE06 DFPT permittivity and Born charges with their ground state (18 atoms, 36 k-points, further k-points of its own for the field's response, spin-polarised): 5.7 min on 32 vCPUs (Intel Xeon).", "PBEsol+U single point, 5 runs (18 atoms, spin-polarised): from 8 s (75 k-points) to 20 s (144 k-points) on 4 vCPUs (AMD EPYC), summing to 54 s.", "PBEsol+U search for the lowest filling of the orbitals, 2 runs (18 atoms, 8 k-points, spin-polarised, light settings): 6 to 55 s each on 4 vCPUs (AMD EPYC).", "PBEsol+U relaxation (18 atoms, 75 k-points, spin-polarised, 6 steps): 9 s on 16 vCPUs (AMD EPYC).", "PBEsol+U single point with band energies (18 atoms, 144 k-points, bands at 45 k-points, spin-polarised): 12 s on 16 vCPUs (AMD EPYC).", "PBEsol+U single point with band energies (18 atoms, 144 k-points, bands at 18 k-points, spin-polarised): 17 s on 4 vCPUs (AMD EPYC).", "PBEsol+U DFPT Γ-point phonons, permittivity and Born charges with their ground state (18 atoms, 64 k-points, further k-points of its own for the field's response, spin-polarised): 78 s on 16 vCPUs (AMD EPYC).", "Together these used 8.4 vCPU-hours."]}}